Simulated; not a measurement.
{"series": "Al(CH3)F* → Al(CH3)* + F* on RhAl(110)", "what_changes": "the layer that covers the face", "about": "These values are gathered from the members' own records, and the series may have further members that aren't given here. A pair of members is compared in the methods that have both. The methods disagree on it if two put it in opposite orders, each by more than any stated margin, and it's otherwise too close to tell if one is within that margin. Signs are counted likewise. A percentage is null where the mean size is within the margin. Agreement between methods doesn't show that they're right.", "quantities": [{"quantity": "the top above the reactants, in eV", "methods_and_checks": ["Plane-wave PAW DFT. rev-vdW-DF2 made the structures and vibrations, from starts that learned potentials proposed, and r²SCAN+rVV10, optB88-vdW and RPBE are single points on those structures. optB88-vdW is close kin to rev-vdW-DF2, so their agreement shows little. RPBE has no dispersion, so it binds large fragments too weakly, to the slab and to each other. A star marks what is adsorbed. Energies are electronic, with no zero-point energy unless they say so. PET-MAD ran with D3 dispersion. A covered cell keeps its whole layer, and no barrier to getting through that is counted. Against 15 barriers of small molecules on Ru, Rh, Ir and NiAl, derived from measurements (three are those of functionals that match molecular beams, one of them RPBE), the mean absolute error was 0.41 eV (46% of the mean size) in rev-vdW-DF2, 0.50 (55%) in r²SCAN+rVV10, 0.35 (39%) in optB88-vdW and 0.16 (18%) in RPBE. On average rev-vdW-DF2 put the 7 from the gas 0.56 eV (77%) too low, the 5 splittings on the surface 0.29 eV (31%) too low and the 3 recombinations 0.28 eV (22%) too high. In rev-vdW-DF2, 29 differences between them of over 0.2 eV (0.87 on average) were 58% off, and 86% had the right sign. So rev-vdW-DF2 missed our pass mark (0.2 eV and 25%, with differences under 50% off and 85% right in sign). RPBE met it. Trends between faces are barely tested. No measured case had a halogen, a precursor or a large ligand, or was on Mo or a silicide. That check is of clean faces. Among spectators only two values were checked, water's binding among O on Ru and CO's barrier to burning among O on Rh (with 0.44 of a layer, against the measured 0.5), and the mean absolute error was 0.18 eV (20% of the mean size) in rev-vdW-DF2, 0.33 (37%) in r²SCAN+rVV10, 0.18 (21%) in optB88-vdW and 0.27 (30%) in RPBE. These are too few for a pass."], "members": [{"member": "none", "rev-vdW-DF2": 0.77, "r²SCAN+rVV10": 0.88, "optB88-vdW": 0.75, "RPBE": 0.7}, {"member": "Al(CH3)*, 7 in the cell, or 6.9 a nm²", "note": "Its own record lists doubts. ", "rev-vdW-DF2": 1.49, "r²SCAN+rVV10": 1.8, "optB88-vdW": 1.43, "RPBE": 1.31}], "agreement": {"margin": 0.05, "all methods but RPBE": {"on_each_member's_sign": {"agree": 2, "disagree": 0}, "on_each_pair's_order": {"agree": 1, "disagree": 0}}, "all methods": {"on_each_member's_sign": {"agree": 2, "disagree": 0}, "on_each_pair's_order": {"agree": 1, "disagree": 0}}, "r²SCAN+rVV10 against rev-vdW-DF2": {"on_each_member's_sign": {"agree": 2, "disagree": 0}, "on_each_pair's_order": {"agree": 1, "disagree": 0}, "mean_difference": 0.21, "mean_absolute_difference_as_percent_of_the_mean_size": 18.6, "mean_absolute_difference_in_changes_between_members_as_percent_of_their_mean_size": 27.8}, "optB88-vdW against rev-vdW-DF2": {"on_each_member's_sign": {"agree": 2, "disagree": 0}, "on_each_pair's_order": {"agree": 1, "disagree": 0}, "mean_difference": -0.04, "mean_absolute_difference_as_percent_of_the_mean_size": 3.5, "mean_absolute_difference_in_changes_between_members_as_percent_of_their_mean_size": 5.6}, "RPBE against rev-vdW-DF2": {"on_each_member's_sign": {"agree": 2, "disagree": 0}, "on_each_pair's_order": {"agree": 1, "disagree": 0}, "mean_difference": -0.125, "mean_absolute_difference_as_percent_of_the_mean_size": 11.1, "mean_absolute_difference_in_changes_between_members_as_percent_of_their_mean_size": 15.3}}}]}